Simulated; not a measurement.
{"formula": "Y4GaAsS2", "space_group": "P2/m", "property": "optical response and colour of a metal", "method": {"name": "r²SCAN", "program": "dft", "known_error": "In our tests on 21 metals, its reflectance near 633 nm missed the measured one by 4 percentage points in the median, but by 19 to 28 in copper, TiN and AuAl₂, and in an earlier test by 38 in VN."}, "notes": ["The spectrum is that of independent particles, without local fields or spin–orbit coupling. The free electrons' damping isn't calculated, but taken as 0.1 eV. The transitions between bands are smeared by 0.1 eV, and their lifetimes, which would smooth peaks and dips, are left out.", "A reflectance is a flat surface's at normal incidence, and the colour is that of its mirror reflection in daylight. They and ε are means over polarisations. The film is free-standing and has that mean ε, and the sunlight is AM1.5G. The sphere is far smaller than the wavelength, and a value for a range is a mean over photon energy.", "The lowest plasmon is taken as the first energy at which ε₁ rises through zero with an ε₂ under 2, or under 5 if that zero is sharp. The strongest peak of energy loss can lie far higher. Over 8 eV ε₁ often grazes zero, so the plasmon can be many eV wide, and another zero could have counted. Its energy hasn't been tested against measurement."], "structure": {"cell": {"a": 7.053, "b": 3.968, "c": 7.042, "beta": 108.93}, "sites": [["Y", "2m", 0.2477, 0, 0.7523], ["Y", "2n", 0.2528, 0.5, 0.2535], ["Ga", "1a", 0, 0, 0], ["As", "1e", 0.5, 0.5, 0], ["S", "1f", 0, 0.5, 0.5], ["S", "1g", 0.5, 0, 0.5]], "relaxed_in": "r²SCAN", "starting_structure": "a calculated one from the Alexandria database"}, "values": {"unscreened_plasma_energy_of_free_electrons_eV": 2.6, "least_unscreened_plasma_energy_over_polarisations_eV": 2.49, "polarisation_of_plasmon_and_onset": "in the direction in which the crystal conducts best", "lowest_plasmon_eV": 16.35, "interband_onset_eV": null, "reflectance_percent": {"450 nm": 31, "550 nm": 34, "633 nm": 36, "650 nm": 36}, "permittivity_at_633_nm": {"ε1": 2.7, "ε2": 8.9}, "interband_ε2": {"0.5 eV": 26, "0.75 eV": 28, "1 eV": 21, "1.25 eV": 15, "1.5 eV": 11, "2 eV": 8.7, "3 eV": 7.8, "5 eV": 6.8}, "colour_CIELAB": {"L*": 65, "a*": 1, "b*": 4, "C*": 4}, "sunlight_absorbed_by_an_opaque_piece_percent": 58, "daylight_through_a_10_nm_film_percent": 46, "width_of_hyperbolic_range_eV": 0.0, "absorption_of_a_small_sphere_in_water_um2_per_um3": {"400 to 700 nm": 19, "700 to 1350 nm": 9.8}, "mean_interband_ε2_from_800_to_2500_nm": 20}, "ground_state": {"method": "r²SCAN", "program": "dft", "energy_above_hull_meV_per_atom": 55, "magnetic_order": "none"}, "notes_on_the_results": {"notes": ["The free electrons' plasma energy is 2.60 eV (2.8 at 10° from a, 2.5 at 29° from c and 2.5 along b). The plasmon is given for light polarised in the direction in which the crystal conducts best. That polarisation's ε₁ first rises through zero at 1.19 eV, but with an ε₂ of 15 that is too damped to count as a plasmon. The lowest zero that is sharp, or has little loss, is the plasmon at 16.35 eV.", "Up to 8 eV, the mean ε₂ of the transitions between bands has local peaks of 29 at 0.6 eV and 6.9 at 6.8 eV. For light polarised in the direction in which the crystal conducts best, the ε₂ of the transitions between bands is already over 1 at 0.3 eV, the lowest energy that is looked at, so no onset is given. A clear window, in which it stays under 1 just above the plasmon, is looked for only where the plasmon lies under 5 eV.", "The absorption of a small sphere of it in water has no strong, clear peak between 0.5 and 5 eV, but rises to 44 μm² per μm³ by 5 eV. The sphere's plasmon needs ε₁ near −3.5 and a small ε₂.", "From 0.38 eV to 1.70 eV, ε₁ is negative for one polarisation and positive for another, and that is the widest of several such stretches. But to count as hyperbolic it has to be larger in size than ε₂ in both, and no such range is 0.05 eV wide. Within that stretch it comes nearest at 0.47 eV, where ε is −12 + 38i at 26° from a and 11 + 35i along b."]}, "run_times": {"this_property": ["r²SCAN single point with independent-particle optics (8 atoms, 324 k-points, 116 bands, k·p interpolation between the k-points): 2.0 min on 4 vCPUs (AMD EPYC)."]}}